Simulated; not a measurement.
{"fragment": "CHC(C)O", "formula": "C3HO", "face": "Mo(111)", "about": "Part of a network of reactions for the thermal atomic layer deposition of Mo on itself. The slab was cut from the crystal at rev-vdW-DF2's lattice (a = 3.149 Å), and is 9.7 Å thick, with its lowest 50% of atoms held. In rev-vdW-DF2 its surface energy is 8% above that of the lowest face that was tried, (110). In rev-vdW-DF2's tests of this slab with Cl, CO and an adatom, a finer k-mesh than the energies' moved an energy of adsorption by up to 0.03 eV (1.5%), a wider cell (where the site was the same) by 0.010 eV (0.6%), and more held layers by 0.06 eV (3.7%), where the percentages are of those energies' mean size.", "method": "Plane-wave PAW DFT. rev-vdW-DF2 made the structures and vibrations, from starts that learned potentials proposed, and r²SCAN+rVV10, optB88-vdW and RPBE are single points on those structures. optB88-vdW is close kin to rev-vdW-DF2, so their agreement shows little, and RPBE has no dispersion, so it binds large fragments too weakly. A star marks what is adsorbed. Each fragment is alone in its cell on a clean face, where a film that grows is crowded and rough. Energies are electronic, with no zero-point energy unless they say so. The slab is Mo84, with its lowest 42 atoms held, in a cell of 1.20 nm² by 25 Å, with a dipole correction. Its k-mesh is 2×2 shifted for structures and 3×3 shifted for energies, which are extrapolated from a Gaussian smearing of 0.2 eV. Each energy had a search for lower electronic states. rev-vdW-DF2's also tested for a magnet, and the other methods have spin only where it found one. Free molecules and solids were relaxed in rev-vdW-DF2 too, in cells and meshes of their own, and each method has one cutoff for them and the slab. Atoms count as bonded within 1.22 times the sum of their covalent radii plus 0.1 Å, and hollows of different stacking aren't told apart. Wavenumbers are with the slab held still, so by the reduced mass the stretch of a bond to one of its atoms is too low, by up to about half where that atom is much the lighter.", "search": "The learned potential PET-MAD relaxed 112 starts, which were made by docking it at random sites. It then tried 64 changes to the lowest. Another learned potential relaxed 144 more starts. DFT relaxed 2 of the proposed structures.", "known_errors": ["Against 9 binding energies of H, O and small molecules on Ru, Rh and Ir, derived from measurements, the mean absolute error was 0.33 eV (29% of the mean size) in rev-vdW-DF2, 0.49 (43%) in r²SCAN+rVV10, 0.33 (29%) in optB88-vdW and 0.29 (25%) in RPBE. In rev-vdW-DF2, all of them were too strong. RPBE's error is mostly that of NH₃ and two alkanes, which it binds too weakly or not at all. In rev-vdW-DF2, 7 differences between them of over 0.2 eV (0.61 on average) were 25% off, and 100% had the right sign. So rev-vdW-DF2 missed our pass mark (0.2 eV and 25%, with differences under 50% off and 85% right in sign). Trends between faces are barely tested. No measured case had a halogen, a precursor or a large ligand, or was on Mo or a compound.", "A random 75 early fragments were searched again, about three times as hard and from another seed. In rev-vdW-DF2 that found a state over 0.1 eV lower (3% of a mean formation energy) in 6 of them, by at most 0.8 eV. The larger ones among them had had about 50 to 65 starts on PET-MAD, where later ones have 112."], "first_starts_that_became_something_else_on_PET-MAD": {"CCHCO*": 4, "cyclo[C(O)CCH]*": 1}, "formation_energy_eV": {"reaction": "3 CH4(g) + H2O(g) → CHC(C)O* + 6.5 H2(g)", "rev-vdW-DF2": 2.23, "r²SCAN+rVV10": 2.53, "optB88-vdW": 2.32, "RPBE": 3.66, "range": "1.43 eV, 53% of their mean size (0.30 eV without RPBE)", "signs": "agree"}, "in_rev-vdW-DF2": {"bonded": "C to 4 Mo; C to 2 Mo; C to 3 Mo; O to 2 Mo", "bonds_to_the_slab_Å": {"C1–Mo(s)": [2.1, 2.18, 2.19, 2.31], "C2–Mo(s)": [2.31, 2.56], "C3–Mo(s)": [2.19, 2.35, 2.42], "O5–Mo(s)": [2.17, 2.28]}, "own_bonds_Å": {"C1–C2": 1.42, "C2–C3": 1.47, "C3–H4": 1.1, "C2–O5": 1.39}, "bader_charge_e": -2.21, "bader_charges_e": {"C1": -0.93, "C2": 0.37, "C3": -0.62, "H4": 0.04, "O5": -1.07}, "work_function_eV": {"clean": 4.27, "with_it": 4.29}, "d_band_centre_of_the_bonded_atoms_when_clean_eV": -0.17, "largest_move_of_a_slab_atom_Å": 0.21, "wavenumbers_cm-1": "226 268 298 320 394 415 514 565 573 659 840 1000 1069 1256 2990", "poses_and_their_eV_above_it_on_the_structures_mesh": [["C to 4 Mo; C to 2 Mo; C to 3 Mo; O to 2 Mo", 0.0], ["C to 4 Mo; C to 3 Mo; C to 2 Mo; O to 1 Mo", 0.23]], "structure_Å": "C1 0.00 0.00 0.44; C2 -0.73 -1.08 1.01; C3 -0.04 -2.35 1.22; H4 -0.02 -2.79 2.23; O5 -2.09 -0.94 1.32; Mo(s) -0.53 -0.81 -1.52; Mo(s) 1.28 1.23 -0.68; Mo(s) -1.34 1.67 0.02; Mo(s) 1.85 -1.33 0.10; Mo(s) -2.06 -2.72 0.07; Mo(s) 0.38 -3.35 -0.69; Mo(s) -3.12 -0.32 -0.62"}, "run_times": ["a search for a fragment's poses with the learned potential PET-MAD (89 atoms): 634 s on 16 vCPUs (Intel Xeon).", "relaxations with a learned potential, and not DFT (89 atoms): 18 s on one shared H100.", "rev-vdW-DF2 relaxation of a slab, 3 runs (84 to 89 atoms): 71 to 237 s each on 16 vCPUs (AMD EPYC, Intel Xeon).", "rev-vdW-DF2 single point on a slab, with a search for lower electronic states, 3 runs (84 to 89 atoms): 55 to 1,544 s each on 16 vCPUs (AMD EPYC, Intel Xeon).", "r²SCAN+rVV10 single point on a slab, with a search for lower electronic states, 2 runs (84 to 89 atoms): 183 to 364 s each on 16 vCPUs (AMD EPYC, Intel Xeon).", "optB88-vdW single point on a slab, with a search for lower electronic states, 2 runs (84 to 89 atoms): 81 to 521 s each on 16 vCPUs (Intel Xeon).", "RPBE single point on a slab, with a search for lower electronic states, 2 runs (84 to 89 atoms): 83 to 168 s each on 16 vCPUs (Intel Xeon).", "rev-vdW-DF2 force constants of an adsorbate by finite differences in the DFT code (89 atoms): 652 s on 16 vCPUs (AMD EPYC)."]}